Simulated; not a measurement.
{"formula": "Ti2Se3", "space_group": "C2/m", "property": "Bader charges", "method": {"name": "r²SCAN, with Bader's analysis of the density", "program": "our DFT code", "known_error": "In our tests on over 100 crystals, our DFT code's and VASP's mean charges of an element differed by 0.01 e in the median, and by about 0.3 e at most, in perchlorates, where our DFT code's match a calculation with all the electrons."}, "notes": ["A Bader charge is not an oxidation state: in a salt it's usually smaller, and in an alloy it also counts how the atoms share the space.", "Our own script averages the atoms' charges, and gives any maximum of the density on a bond between two like atoms of a non-metal or metalloid to those atoms.", "Electrons between the atoms, as in an electride, count as an atom's unless the density has a maximum there.", "The remaining notes are on the crystal's structure and ground state.", "Without a U, r²SCAN can turn an insulating sulfide or selenide with moments into a metal, as r²SCAN did GaV₄S₈ in our tests, though most such metals had no gap in HSE06 either.", "r²SCAN can give a metal moments that are too large, or that the real one lacks, and can choose the wrong order."], "caution": "The crystal's structure or ground state is in some doubt; see the notes after the results.", "values": {"mean_charges_e": {"Ti": 1.6, "Se": -1.07}, "mean_basin_volumes_Å3": {"Ti": 10.3, "Se": 27.6}}, "structure": {"cell": {"a": 6.271, "b": 10.864, "c": 6.389, "beta": 108.52}, "sites": [["Ti", "2a", 0, 0, 0], ["Ti", "2d", 0, 0.5, 0.5], ["Ti", "4g", 0, 0.3235, 0], ["Se", "4i", 0.2557, 0, 0.758], ["Se", "8j", 0.2491, 0.1676, 0.257]], "relaxed_in": "r²SCAN", "starting_structure": "a calculated one from the Open Quantum Materials Database"}, "ground_state": {"method": "r²SCAN", "program": "our DFT code", "energy_above_hull_meV_per_atom": 35, "magnetic_order": "antiferromagnetic", "kind_of_order_is_decided_in_this_method": false}, "notes_on_the_results": {"notes": ["The remaining notes are on the crystal's structure and ground state.", "The crystal lies 35 meV per atom above another structure of this formula, one from OQMD in space group P2_1/m.", "The magnetic order is undecided, since the lowest states are too close to rank with confidence.", "In its magnetic order, a distortion strains the crystal by up to 0.5% and shifts atoms by up to 0.08 Å, which is averaged out in the structure that is given."]}, "run_times": {"this_property": ["Our DFT code, r²SCAN single point with Bader charges (20 atoms, 256 k-points, spin-polarised): 3.4 min on 16 vCPUs (AMD EPYC)."]}}